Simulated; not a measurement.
{"formula": "LaMg6Ag", "space_group": "R-3m", "property": "electric field gradients and quadrupole couplings", "method": {"name": "r²SCAN", "program": "dft", "known_error": "In our tests on 74 crystals, 83 quadrupole couplings of various elements lay typically 10% from the measured ones, and within 25% four times in five, though small ones can be far off."}, "notes": ["The gradients are for atoms at rest. Vzz is the tensor's principal value of largest size. A coupling is the size of eQVzz/h, for the isotope's tabulated quadrupole moment Q (Stone, IAEA, INDC(NDS)-0833, 2021). A site's number counts its element's sites in the structure's order."], "caution": "Some of these results are doubtful; see the notes after them.", "values": {"sites": {"La": {"Vzz_1e21_V_per_m2": -4.02, "asymmetry": 0.0, "Vzz_axis": "along c (towards a neighbouring Mg)", "isotope": "139La", "quadrupole_coupling_size_MHz": 20.0, "highest_NQR_line_MHz": 4.29}, "Mg1": {"Vzz_1e21_V_per_m2": -0.3, "asymmetry": 0.0, "isotope": "25Mg", "quadrupole_coupling_size_MHz": 1.42, "highest_NQR_line_MHz": 0.426}, "Mg2": {"Vzz_1e21_V_per_m2": 0.43, "asymmetry": 0.0, "isotope": "25Mg", "quadrupole_coupling_size_MHz": 2.07, "highest_NQR_line_MHz": 0.62}, "Mg3": {"Vzz_1e21_V_per_m2": 0.43, "asymmetry": 0.0, "isotope": "25Mg", "quadrupole_coupling_size_MHz": 2.08, "highest_NQR_line_MHz": 0.623}, "Ag": {"Vzz_1e21_V_per_m2": 5.36, "asymmetry": 0.0}}}, "structure": {"cell": {"a": 4.956, "c": 27.255}, "sites": [["La", "3a", 0, 0, 0], ["Mg", "6c", 0, 0, 0.1326], ["Mg", "6c", 0, 0, 0.2508], ["Mg", "6c", 0, 0, 0.3989], ["Ag", "3b", 0, 0, 0.5]], "relaxed_in": "r²SCAN", "starting_structure": "a calculated one from the Alexandria database"}, "ground_state": {"method": "r²SCAN", "program": "dft", "energy_above_hull_meV_per_atom": 84, "magnetic_order": "none"}, "notes_on_the_results": {"notes": ["At Mg1, Mg2, Mg3 and Ag, a coarser mesh of k-points may change the gradient by up to a quarter, or by 0.04 × 10²¹ V/m² where it is small."]}, "run_times": {"this_property": ["r²SCAN single point with electric field gradients, 2 runs (8 atoms): 10 s (1,323 k-points) and 11 s (2,646 k-points) on 16 vCPUs (AMD EPYC)."]}}